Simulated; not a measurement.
{"formula": "Ba2Sr2Sb2O", "space_group": "I4/mmm", "property": "band gap under pressure", "method": {"name": "r²SCAN+rVV10, from cells of slightly less and more volume with the shape and atoms relaxed, at 0 K", "program": "dft", "known_error": "In our tests of r²SCAN on nine mostly stiff crystals without moments, the gap's dE/d ln V was on average 1.0 eV from the measured one and its dE/dP 7 meV per GPa, though a soft crystal's error per GPa can be many times that."}, "notes": ["The slopes leave out spin–orbit coupling, which can change them.", "The remaining notes are on the crystal's structure and ground state.", "Without spin–orbit coupling, a narrow gap in r²SCAN+rVV10 of a compound of Sb, Te, Hg or Tl can be too wide as well as too narrow.", "With spin–orbit coupling a gap in r²SCAN+rVV10 is usually too narrow, so it needn't be nearer the real one than the gap without."], "values": {"gap_slope_with_pressure_meV_per_GPa": -50.7, "gap_slope_with_log_volume_eV": 2.18, "least_direct_gap_slope_with_log_volume_eV": 2.18, "hydrostatic_bulk_modulus_GPa": 43.0}, "structure": {"cell": {"a": 5.058, "c": 17.891}, "sites": [["Ba", "4e", 0, 0, 0.1674], ["Sr", "4c", 0, 0.5, 0], ["Sb", "4e", 0, 0, 0.3676], ["O", "2a", 0, 0, 0]], "relaxed_in": "r²SCAN+rVV10", "starting_structure": "a calculated one, made by putting other elements into a structure from the Materials Project or the Crystallography Open Database and relaxing it with the learned potential PET-OMat"}, "ground_state": {"method": "r²SCAN+rVV10", "program": "dft", "energy_above_hull_meV_per_atom": 0, "band_gap_eV": 0.82, "band_gap_with_spin_orbit_eV": 0.62, "magnetic_order": "none"}, "notes_on_the_results": {"notes": ["With 2% less and more volume (steps of 0.02 in ln V), and the shape and atoms relaxed, the pressure changes by +0.90 and −0.82 GPa, which is a bulk modulus of 43.0 GPa. Each 1% of volume changes a by 0.30% and c by 0.39%.", "The r²SCAN+rVV10 gap changes by −45 meV when squeezed and by +42 meV when stretched, so dE/d ln V is 2.18 eV and dE/dP is −50.7 meV per GPa.", "The gap stays direct, so the least direct gap has nearly the same slope."]}, "run_times": {"this_property": ["r²SCAN+rVV10 relaxation in a fixed cell, 5 runs (7 atoms, 243 k-points): from 5 s (1 step) to 10 s (3 steps) on 16 vCPUs (AMD EPYC), summing to 39 s.", "r²SCAN+rVV10 single point with band energies, 3 runs (7 atoms, 100 k-points): from 9 s (bands at 18 k-points) to 11 s (bands at 30 k-points) on 4 vCPUs (AMD EPYC), summing to 30 s.", "Together these used 12 vCPU-minutes."]}}